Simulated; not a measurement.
{"formula": "Sc3Ni4Ge2Si2", "space_group": "Immm", "property": "optical response and colour of a metal", "method": {"name": "r²SCAN", "program": "dft", "known_error": "In our tests on 21 metals, its reflectance near 633 nm missed the measured one by 4 percentage points in the median, but by 19 to 28 in copper, TiN and AuAl₂, and in an earlier test by 38 in VN."}, "notes": ["The spectrum is that of independent particles, without local fields or spin–orbit coupling. The free electrons' damping isn't calculated, but taken as 0.1 eV. The transitions between bands are smeared by 0.1 eV, and their lifetimes, which would smooth peaks and dips, are left out.", "A reflectance is a flat surface's at normal incidence, and the colour is that of its mirror reflection in daylight. They and ε are means over polarisations. The film is free-standing and has that mean ε, and the sunlight is AM1.5G. The sphere is far smaller than the wavelength, and a value for a range is a mean over photon energy.", "The lowest plasmon is taken as the first energy at which ε₁ rises through zero with an ε₂ under 2, or under 5 if that zero is sharp. The strongest peak of energy loss can lie far higher. Over 8 eV ε₁ often grazes zero, so the plasmon can be many eV wide, and another zero could have counted. Its energy hasn't been tested against measurement."], "caution": "The crystal's structure or ground state is in some doubt; see the notes after the results.", "values": {"unscreened_plasma_energy_of_free_electrons_eV": 2.73, "least_unscreened_plasma_energy_over_polarisations_eV": 2.06, "polarisation_of_plasmon_and_onset": "along a", "lowest_plasmon_eV": 17.03, "interband_onset_eV": null, "reflectance_percent": {"450 nm": 48, "550 nm": 51, "633 nm": 52, "650 nm": 52}, "permittivity_at_633_nm": {"ε1": 4.1, "ε2": 21}, "interband_ε2": {"0.5 eV": 28, "0.75 eV": 22, "1 eV": 25, "1.25 eV": 27, "1.5 eV": 26, "2 eV": 21, "3 eV": 14, "5 eV": 9.7}, "colour_CIELAB": {"L*": 77, "a*": 0, "b*": 3, "C*": 3}, "sunlight_absorbed_by_an_opaque_piece_percent": 48, "daylight_through_a_10_nm_film_percent": 24, "width_of_hyperbolic_range_eV": 0.0, "absorption_of_a_small_sphere_in_water_um2_per_um3": {"400 to 700 nm": 15, "700 to 1350 nm": 4.5}, "mean_interband_ε2_from_800_to_2500_nm": 25}, "structure": {"cell": {"a": 3.894, "b": 6.508, "c": 12.664}, "sites": [["Sc", "2a", 0, 0, 0], ["Sc", "4j", 0.5, 0, 0.3743], ["Ni", "8l", 0, 0.3045, 0.3282], ["Ge", "4i", 0, 0, 0.2201], ["Si", "4h", 0, 0.1877, 0.5]], "relaxed_in": "r²SCAN", "starting_structure": "a calculated one from the Open Quantum Materials Database"}, "ground_state": {"method": "r²SCAN", "program": "dft", "energy_above_hull_meV_per_atom": 75, "magnetic_order": "none"}, "notes_on_the_results": {"notes": ["The free electrons' plasma energy is 2.73 eV (3.2 along a, 2.1 along b and 2.8 along c). The plasmon is given for light polarised along a, where the crystal conducts best. That polarisation's ε₁ first rises through zero at 0.73 eV, but with an ε₂ of 18 that is too damped to count as a plasmon. The lowest zero that is sharp, or has little loss, is the plasmon at 17.03 eV.", "Up to 8 eV, the mean ε₂ of the transitions between bands has a local peak of 28 at 1.2 eV. For light polarised along a, the ε₂ of the transitions between bands is already over 1 at 0.3 eV, the lowest energy that is looked at, so no onset is given. A clear window, in which it stays under 1 just above the plasmon, is looked for only where the plasmon lies under 5 eV.", "At 633 nm, depending on the polarisation, it reflects 50% along a, 54% along b and 51% along c, a contrast of 4 points.", "The absorption of a small sphere of it in water has no strong, clear peak between 0.5 and 5 eV, but rises to 47 μm² per μm³ by 5 eV. The sphere's plasmon needs ε₁ near −3.5 and a small ε₂.", "From 5.50 eV to 6.84 eV, ε₁ is negative for one polarisation and positive for another, and that is the widest of several such stretches. But to count as hyperbolic it has to be larger in size than ε₂ in both, and no such range is 0.05 eV wide. Within that stretch it comes nearest at 6.56 eV, where ε is 1.4 + 6.7i along a, −2.4 + 8.1i along b and 0.17 + 7.7i along c.", "The remaining notes are on the crystal's structure and ground state.", "The crystal lies 75 meV per atom above another structure of this formula, one from OQMD in space group Immm too but with its atoms arranged differently."]}, "run_times": {"this_property": ["r²SCAN single point with independent-particle optics (11 atoms, 432 k-points, 157 bands, k·p interpolation between the k-points): 1.8 min on 4 vCPUs (AMD EPYC)."]}}